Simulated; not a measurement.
{"formula": "Ca2Ni4PtGe3", "space_group": "P-4m2", "property": "electric field gradients and quadrupole couplings", "method": {"name": "r²SCAN", "program": "our DFT code", "known_error": "These runs use's own PAW data, which differ from the ground state's."}, "notes": ["The gradients are for atoms at rest. Vzz is the tensor's principal value of largest size. A coupling is the size of eQVzz/h, for the isotope's tabulated quadrupole moment Q (Stone, IAEA, INDC(NDS)-0833, 2021). A site's number counts its element's sites in the structure's order.", "Spin–orbit coupling is left out, which can move the gradients at and beside Pt. In our tests it moved some heavy elements' by next to nothing, and Bi's in Bi₂Se₃ by over half.", "We haven't compared a gradient at Pt with measurement, so the known error doesn't cover it."], "caution": "Some of these results are doubtful; see the notes after them.", "values": {"sites": {"Ca": {"Vzz_1e21_V_per_m2": -0.61, "asymmetry": 0.34, "isotope": "43Ca", "quadrupole_coupling_size_MHz": 0.603, "highest_NQR_line_MHz": 0.128}, "Ni1": {"Vzz_1e21_V_per_m2": 0.31, "asymmetry": 0.0, "isotope": "61Ni", "quadrupole_coupling_size_MHz": 1.21, "highest_NQR_line_MHz": 0.607}, "Ni2": {"Vzz_1e21_V_per_m2": 0.31, "asymmetry": 0.0, "isotope": "61Ni", "quadrupole_coupling_size_MHz": 1.21, "highest_NQR_line_MHz": 0.604}, "Ni3": {"Vzz_1e21_V_per_m2": -2.46, "asymmetry": 0.61, "isotope": "61Ni", "quadrupole_coupling_size_MHz": 9.63, "highest_NQR_line_MHz": 5.1}, "Pt": {"Vzz_1e21_V_per_m2": -0.74, "asymmetry": 0.0, "Vzz_axis": "along c"}, "Ge1": {"Vzz_1e21_V_per_m2": -6.41, "asymmetry": 0.0, "isotope": "73Ge", "quadrupole_coupling_size_MHz": 30.4, "highest_NQR_line_MHz": 5.06}, "Ge2": {"Vzz_1e21_V_per_m2": -2.05, "asymmetry": 0.28, "isotope": "73Ge", "quadrupole_coupling_size_MHz": 9.72, "highest_NQR_line_MHz": 1.61}}}, "structure": {"cell": {"a": 4.05, "c": 9.879}, "sites": [["Ca", "2g", 0, 0.5, 0.2502], ["Ni", "1a", 0, 0, 0], ["Ni", "1b", 0.5, 0.5, 0], ["Ni", "2g", 0, 0.5, 0.6412], ["Pt", "1c", 0.5, 0.5, 0.5], ["Ge", "1d", 0, 0, 0.5], ["Ge", "2g", 0, 0.5, 0.8766]], "relaxed_in": "r²SCAN", "starting_structure": "a calculated one from the Alexandria database"}, "ground_state": {"method": "r²SCAN", "program": "our DFT code", "energy_above_hull_meV_per_atom": 89, "magnetic_order": "none"}, "notes_on_the_results": {"notes": ["By Löwdin's projections in our DFT code, Pt's d orbitals hold 9.07 electrons, and dxy + dx²−y² − (dxz + dyz)/2 − dz² is −0.07, with z along the axis of Vzz. These counts move charge from anions to cations, so they compare only between sites with like neighbours, and to about 0.03 electron. A positive imbalance makes Vzz more positive, but uneven p orbitals, which aren't counted, often outweigh it.", "The gradient at Pt is what is left of large parts that cancel.", "The gradient at Ni1, Ni2 and Ni3 is less sure than the known error says. In our repeats of gradients over 0.3 × 10²¹ V/m² that passed our other checks, our DFT code's and VASP's sizes differed by over a quarter at 17 of 48 sites of Ni, against 4% of the sites of most other elements.", "At Ca, Ni1, Ni2, Ni3, Ge1 and Ge2, a coarser mesh of k-points may change the gradient by up to a quarter, or by 0.04 × 10²¹ V/m² where it is small."]}, "run_times": {"this_property": ["Our DFT code, r²SCAN single point with electric field gradients (10 atoms, 2,352 k-points): 1.8 min on 4 vCPUs (Intel Xeon).", "Our DFT code, r²SCAN single point with electric field gradients on a coarser k-mesh as a check (10 atoms, 1,152 k-points): 2.2 min on 4 vCPUs (Intel Xeon).", "Our DFT code, r²SCAN single point (10 atoms, 576 k-points): 93 s on 4 vCPUs (Intel Xeon).", "Together these used 22 vCPU-minutes."]}}